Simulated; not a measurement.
{"material": "monolayer α-In₂Se₃ (octahedral In down) on Ni(111)", "family": "contacts to monolayer semiconductors", "design": {"channel": "octa-down-In2Se3", "contact": "Ni", "face": null}, "system": "monolayer α-In₂Se₃ (octahedral In down) on Ni(111)", "channel": "α-In₂Se₃ (octahedral In down)", "contact": "Ni", "contact_structure": "fcc", "contact_face": "(111)", "method": "One unstrained sheet on a slab of the contact, relaxed in r²SCAN+rVV10 by our DFT code, with 0.1 eV of Gaussian smearing, from a structure that the learned potential PET-MAD had chosen and relaxed. The free sheet's HSE06 band edges, with spin–orbit shifts from r²SCAN in VASP, are placed by the electrostatic potential at the sheet's innermost atoms. The values are the cells' weighted mean.", "check_against_measurements": {"summary": "Against published spectra of 18 monolayers on clean conductors (such as those of Bruix et al.), hole barriers were 0.20 eV off (root mean square, and 0.64 at worst), and the change from one channel to another 0.13 eV off, while three monolayer transistors' electron barriers (Xing et al. and Liu et al.) were 0.16 to 0.63 eV under the calculated ones. The change from one contact to another is much less sure: in those spectra it was 0.23 eV off, no better than predicting no change (0.20), and in devices, mostly of thicker flakes that were calculated as one sheet, it was 0.34 eV off against 0.42, a gain that rests on one laboratory's series, with only 5 of 14 large calculated changes measured at half their size or more. One more measured contact gave no result, as its relaxation didn't settle. A later comparison, with one spectrum each of MoSSe, WSSe, PtTe₂, phosphorene, arsenene and PbI₂ (such as that of Sakano et al.), was worse: their hole barriers were 0.38 eV off (0.73 for phosphorene), and a change of channel 0.41 eV, against 0.73 for predicting none. Beyond those, only the dichalcogenides of Mo and W, PtSe₂, InSe and GaSe were compared. The other properties, the metallic compounds and most of the other contacts weren't.", "properties": {"electron barrier": {"bar": "missed, with an error of 0.23 eV in a change of contact in spectra, against 0.20 for predicting no change, though it met the bar in devices and, over all the spectra, for a change of channel", "least_change_taken_as_resolved": "0.45 eV"}, "hole barrier": {"bar": "missed, with an error of 0.23 eV in a change of contact in spectra, against 0.20 for predicting no change, though it met the bar in devices and, over all the spectra, for a change of channel", "least_change_taken_as_resolved": "0.45 eV"}}, "failed": {"a barrier's change between two contacts, against spectra": "an error in a change of 0.23 eV, against a bar of 0.40 and 0.20 for predicting no change, though it beat that against devices"}}, "limits": "This is an ideal, clean and static contact to an undoped sheet, unlike a metal that is evaporated straight onto one. The free sheet's edges are moved rigidly, which leaves out the contact's screening of the gap and the mixing of their states. Barriers read from transistors can be far lower. Only pure Fe, Co and Ni have spin, and no charge density wave is looked for, though a contact's free top layer can relax into one. The sheet can shift one thin slab's work function by up to about 0.3 eV.", "notes": ["its edges are moved with the potential at its middle, so once carriers enter a band that lies on one side, the barriers can be off by about 0.3 eV"], "caution": "Some of these results are doubtful; see the notes after them.", "definitions": "The electron barrier is the sheet's conduction edge less the Fermi level, and the hole barrier the Fermi level less its valence edge. The spacing is between the two facing planes of atoms. The work of separation parts the two without letting either relax.", "free_sheet": {"structure": "α", "lattice_A": [4.028, 4.028], "ionisation_energy_eV": 6.893, "electron_affinity_eV": 5.355}, "values": {"electron_barrier_eV": -0.292, "hole_barrier_eV": 1.829, "work_function_of_slab_underside_eV": 4.991, "vacuum_level_change_on_adding_sheet_eV": -0.883, "rigid_work_of_separation_J_per_m2": 1.968, "spacing_between_outer_planes_A": 1.995}, "cells": [{"contact_thickness": "5 planes", "contact_strains": [-0.0025, -0.0025], "area_A2": 98.35, "weight": 0.5, "values": {"electron_barrier_eV": -0.297, "hole_barrier_eV": 1.834, "work_function_of_slab_underside_eV": 4.995, "vacuum_level_change_on_adding_sheet_eV": -0.893, "rigid_work_of_separation_J_per_m2": 1.933, "spacing_between_outer_planes_A": 1.998}, "largest_force_eV_per_A": 0.025, "structure_from_learned_potential": {"cell_A": [[-2.014, 10.465, 0.0], [-8.056, -6.976, 0.0], [0.0, 0.0, 30.971]], "symbols": ["Se", "In", "Se", "In", "Se", "Se", "In", "Se", "In", "Se", "Se", "In", "Se", "In", "Se", "Se", "In", "Se", "In", "Se", "Se", "In", "Se", "In", "Se", "Se", "In", "Se", "In", "Se", "Se", "In", "Se", "In", "Se", "Ni", "Ni", "Ni", "Ni", "Ni", "Ni", "Ni", "Ni", "Ni", "Ni", "Ni", "Ni", "Ni", "Ni", "Ni", "Ni", "Ni", "Ni", "Ni", "Ni", "Ni", "Ni", "Ni", "Ni", "Ni", "Ni", "Ni", "Ni", "Ni", "Ni", "Ni", "Ni", "Ni", "Ni", "Ni", "Ni", "Ni", "Ni", "Ni", "Ni", "Ni", "Ni", "Ni", "Ni", "Ni", "Ni", "Ni", "Ni", "Ni", "Ni", "Ni", "Ni", "Ni", "Ni", "Ni", "Ni", "Ni", "Ni", "Ni", "Ni", "Ni", "Ni", "Ni", "Ni", "Ni", "Ni", "Ni", "Ni", "Ni", "Ni", "Ni", "Ni", "Ni", "Ni", "Ni", "Ni", "Ni", "Ni", "Ni", "Ni", "Ni", "Ni", "Ni", "Ni", "Ni", "Ni", "Ni", "Ni", "Ni", "Ni", "Ni", "Ni", "Ni", "Ni", "Ni"], "positions_A": [[-9.021, 1.305, 23.935], [-9.069, 3.645, 22.709], [-9.014, 3.591, 20.138], [-7.195, 2.66, 18.107], [-9.259, 0.948, 16.843], [-11.072, 4.794, 23.971], [-11.048, 7.112, 22.73], [-11.123, 6.987, 20.178], [-8.973, 5.959, 18.749], [-10.662, 4.721, 16.856], [-6.993, 4.763, 23.882], [-7.028, 7.12, 22.743], [-6.879, 7.049, 20.189], [-4.755, 5.884, 18.442], [-6.897, 5.195, 16.795], [-9.042, 8.291, 23.94], [-9.05, 10.592, 22.668], [-9.038, 10.708, 20.124], [-7.07, 9.391, 18.709], [-9.017, 8.222, 17.222], [-3.037, 4.764, 23.878], [-2.989, 7.121, 22.73], [-2.912, 7.108, 20.154], [-0.91, 5.836, 18.722], [-2.739, 4.543, 16.824], [-5.006, 8.274, 23.963], [-5.016, 10.596, 22.718], [-4.986, 10.512, 20.144], [-2.96, 9.418, 18.515], [-5.098, 8.559, 16.873], [-7.044, 11.805, 23.851], [-7.03, 14.103, 22.525], [-7.047, 14.004, 19.984], [-5.082, 12.685, 18.339], [-7.293, 11.588, 16.815], [-7.543, -4.588, 14.963], [-5.214, -3.847, 14.962], [-6.999, -2.204, 14.983], [-8.785, -0.542, 14.956], [-4.655, -1.484, 14.964], [-6.455, 0.163, 14.971], [-8.244, 1.848, 14.965], [-2.329, -0.731, 14.972], [-4.081, 0.914, 14.916], [-5.924, 2.566, 14.98], [-7.759, 4.18, 14.937], [0.007, -0.008, 14.961], [-1.824, 1.665, 14.955], [-3.613, 3.312, 14.971], [-5.406, 4.942, 14.964], [-1.268, 4.056, 14.979], [-3.094, 5.733, 14.925], [-4.876, 7.316, 14.95], [-2.556, 8.079, 14.953], [-0.424, 1.346, 12.961], [-6.148, -4.896, 12.961], [-7.95, -3.243, 12.961], [-1.696, 5.385, 12.961], [-5.618, -2.509, 12.961], [-7.42, -0.857, 12.961], [-9.222, 0.796, 12.961], [-3.286, -1.775, 12.961], [-5.088, -0.122, 12.961], [-6.89, 1.53, 12.961], [-8.692, 3.182, 12.961], [-2.968, 9.424, 12.961], [-2.756, 0.612, 12.961], [-4.558, 2.264, 12.961], [-6.36, 3.917, 12.961], [-2.226, 2.999, 12.961], [-4.028, 4.651, 12.961], [-5.83, 6.303, 12.961], [-3.498, 7.038, 12.961], [-1.378, 0.306, 10.962], [-7.102, -5.936, 10.962], [-0.848, 2.693, 10.962], [-2.65, 4.345, 10.962], [-6.572, -3.549, 10.962], [-8.374, -1.897, 10.962], [-2.12, 6.732, 10.962], [-4.24, -2.815, 10.962], [-6.042, -1.163, 10.962], [-7.844, 0.49, 10.962], [-9.646, 2.142, 10.962], [-3.922, 8.384, 10.962], [-3.71, -0.428, 10.962], [-5.512, 1.224, 10.962], [-7.314, 2.876, 10.962], [-3.18, 1.958, 10.962], [-4.982, 3.611, 10.962], [-6.784, 5.263, 10.962], [-4.452, 5.997, 10.962], [-2.332, -0.734, 8.974], [0.0, 0.0, 8.974], [-1.802, 1.652, 8.974], [-3.604, 3.305, 8.974], [-7.526, -4.59, 8.974], [-1.272, 4.039, 8.974], [-3.074, 5.691, 8.974], [-5.194, -3.855, 8.974], [-6.996, -2.203, 8.974], [-8.798, -0.551, 8.974], [-2.544, 8.078, 8.974], [-4.876, 7.344, 8.974], [-4.664, -1.469, 8.974], [-6.466, 0.184, 8.974], [-8.268, 1.836, 8.974], [-4.134, 0.918, 8.974], [-5.936, 2.57, 8.974], [-7.738, 4.223, 8.974], [-5.406, 4.957, 8.974], [-3.286, -1.775, 7.0], [-2.968, 9.424, 7.0], [-2.756, 0.612, 7.0], [-4.558, 2.264, 7.0], [-0.424, 1.346, 7.0], [-2.226, 2.999, 7.0], [-4.028, 4.651, 7.0], [-6.148, -4.896, 7.0], [-7.95, -3.243, 7.0], [-1.696, 5.385, 7.0], [-3.498, 7.038, 7.0], [-5.83, 6.303, 7.0], [-5.618, -2.509, 7.0], [-7.42, -0.857, 7.0], [-9.222, 0.796, 7.0], [-5.088, -0.122, 7.0], [-6.89, 1.53, 7.0], [-8.692, 3.182, 7.0], [-6.36, 3.917, 7.0]]}, "structure_after_dft": {"cell_A": [[-2.014, 10.465, 0.0], [-8.056, -6.976, 0.0], [0.0, 0.0, 30.971]], "symbols": ["Se", "In", "Se", "In", "Se", "Se", "In", "Se", "In", "Se", "Se", "In", "Se", "In", "Se", "Se", "In", "Se", "In", "Se", "Se", "In", "Se", "In", "Se", "Se", "In", "Se", "In", "Se", "Se", "In", "Se", "In", "Se", "Ni", "Ni", "Ni", "Ni", "Ni", "Ni", "Ni", "Ni", "Ni", "Ni", "Ni", "Ni", "Ni", "Ni", "Ni", "Ni", "Ni", "Ni", "Ni", "Ni", "Ni", "Ni", "Ni", "Ni", "Ni", "Ni", "Ni", "Ni", "Ni", "Ni", "Ni", "Ni", "Ni", "Ni", "Ni", "Ni", "Ni", "Ni", "Ni", "Ni", "Ni", "Ni", "Ni", "Ni", "Ni", "Ni", "Ni", "Ni", "Ni", "Ni", "Ni", "Ni", "Ni", "Ni", "Ni", "Ni", "Ni", "Ni", "Ni", "Ni", "Ni", "Ni", "Ni", "Ni", "Ni", "Ni", "Ni", "Ni", "Ni", "Ni", "Ni", "Ni", "Ni", "Ni", "Ni", "Ni", "Ni", "Ni", "Ni", "Ni", "Ni", "Ni", "Ni", "Ni", "Ni", "Ni", "Ni", "Ni", "Ni", "Ni", "Ni", "Ni", "Ni", "Ni", "Ni"], "positions_A": [[-9.011, 1.302, 24.015], [-9.056, 3.634, 22.786], [-9.059, 3.642, 20.224], [-7.13, 2.598, 18.446], [-9.211, 1.054, 16.918], [-11.068, 4.809, 24.019], [-11.039, 7.108, 22.739], [-11.092, 7.022, 20.192], [-8.965, 5.974, 18.716], [-10.73, 4.718, 16.92], [-6.985, 4.787, 23.926], [-7.025, 7.126, 22.74], [-6.904, 7.086, 20.194], [-4.796, 5.972, 18.465], [-6.925, 5.05, 16.884], [-9.037, 8.276, 23.983], [-9.048, 10.593, 22.735], [-9.054, 10.679, 20.189], [-7.058, 9.446, 18.71], [-9.017, 8.26, 17.227], [-3.014, 4.755, 23.924], [-2.982, 7.125, 22.785], [-2.922, 7.126, 20.224], [-0.952, 5.874, 18.711], [-2.787, 4.578, 16.889], [-5.019, 8.254, 24.018], [-5.008, 10.585, 22.784], [-4.992, 10.528, 20.224], [-2.969, 9.425, 18.582], [-5.082, 8.543, 16.922], [-7.042, 11.798, 23.922], [-7.024, 14.091, 22.605], [-7.001, 14.074, 20.076], [-5.047, 12.728, 18.46], [-7.261, 11.68, 16.889], [-7.552, -4.588, 14.955], [-5.209, -3.868, 14.981], [-6.994, -2.202, 14.97], [-8.782, -0.528, 14.955], [-4.652, -1.492, 14.955], [-6.446, 0.177, 14.98], [-8.26, 1.85, 14.938], [-2.338, -0.738, 14.964], [-4.102, 0.918, 14.916], [-5.921, 2.566, 14.952], [-7.754, 4.195, 14.917], [0.001, 0.007, 14.963], [-1.818, 1.652, 14.937], [-3.606, 3.32, 14.952], [-5.417, 4.948, 14.952], [-1.275, 4.06, 14.98], [-3.089, 5.718, 14.915], [-4.867, 7.331, 14.937], [-2.539, 8.074, 14.962], [-0.424, 1.346, 12.954], [-6.148, -4.896, 12.954], [-7.95, -3.243, 12.954], [-1.696, 5.385, 12.954], [-5.618, -2.509, 12.954], [-7.42, -0.857, 12.954], [-9.222, 0.796, 12.954], [-3.286, -1.775, 12.954], [-5.088, -0.122, 12.954], [-6.89, 1.53, 12.954], [-8.692, 3.182, 12.954], [-2.968, 9.424, 12.954], [-2.756, 0.612, 12.954], [-4.558, 2.264, 12.954], [-6.36, 3.917, 12.954], [-2.226, 2.999, 12.954], [-4.028, 4.651, 12.954], [-5.83, 6.303, 12.954], [-3.498, 7.038, 12.954], [-1.378, 0.306, 10.947], [-7.102, -5.936, 10.947], [-0.848, 2.693, 10.947], [-2.65, 4.345, 10.947], [-6.572, -3.549, 10.947], [-8.374, -1.897, 10.947], [-2.12, 6.732, 10.947], [-4.24, -2.815, 10.947], [-6.042, -1.163, 10.947], [-7.844, 0.49, 10.947], [-9.646, 2.142, 10.947], [-3.922, 8.384, 10.947], [-3.71, -0.428, 10.947], [-5.512, 1.224, 10.947], [-7.314, 2.876, 10.947], [-3.18, 1.958, 10.947], [-4.982, 3.611, 10.947], [-6.784, 5.263, 10.947], [-4.452, 5.997, 10.947], [-2.332, -0.734, 8.946], [0.0, 0.0, 8.946], [-1.802, 1.652, 8.946], [-3.604, 3.305, 8.946], [-7.526, -4.59, 8.946], [-1.272, 4.039, 8.946], [-3.074, 5.691, 8.946], [-5.194, -3.855, 8.946], [-6.996, -2.203, 8.946], [-8.798, -0.551, 8.946], [-2.544, 8.078, 8.946], [-4.876, 7.344, 8.946], [-4.664, -1.469, 8.946], [-6.466, 0.184, 8.946], [-8.268, 1.836, 8.946], [-4.134, 0.918, 8.946], [-5.936, 2.57, 8.946], [-7.738, 4.223, 8.946], [-5.406, 4.957, 8.946], [-3.286, -1.775, 6.96], [-2.968, 9.424, 6.96], [-2.756, 0.612, 6.96], [-4.558, 2.264, 6.96], [-0.424, 1.346, 6.96], [-2.226, 2.999, 6.96], [-4.028, 4.651, 6.96], [-6.148, -4.896, 6.96], [-7.95, -3.243, 6.96], [-1.696, 5.385, 6.96], [-3.498, 7.038, 6.96], [-5.83, 6.303, 6.96], [-5.618, -2.509, 6.96], [-7.42, -0.857, 6.96], [-9.222, 0.796, 6.96], [-5.088, -0.122, 6.96], [-6.89, 1.53, 6.96], [-8.692, 3.182, 6.96], [-6.36, 3.917, 6.96]]}}, {"contact_thickness": "6 planes", "contact_strains": [-0.0025, -0.0025], "area_A2": 98.35, "weight": 0.5, "values": {"electron_barrier_eV": -0.286, "hole_barrier_eV": 1.824, "work_function_of_slab_underside_eV": 4.988, "vacuum_level_change_on_adding_sheet_eV": -0.872, "rigid_work_of_separation_J_per_m2": 2.004, "spacing_between_outer_planes_A": 1.992}, "largest_force_eV_per_A": 0.083, "structure_from_learned_potential": {"cell_A": [[-2.014, 10.465, 0.0], [-8.056, -6.976, 0.0], [0.0, 0.0, 32.971]], "symbols": ["Se", "In", "Se", "In", "Se", "Se", "In", "Se", "In", "Se", "Se", "In", "Se", "In", "Se", "Se", "In", "Se", "In", "Se", "Se", "In", "Se", "In", "Se", "Se", "In", "Se", "In", "Se", "Se", "In", "Se", "In", "Se", "Ni", "Ni", "Ni", "Ni", "Ni", "Ni", "Ni", "Ni", "Ni", "Ni", "Ni", "Ni", "Ni", "Ni", "Ni", "Ni", "Ni", "Ni", "Ni", "Ni", "Ni", "Ni", "Ni", "Ni", "Ni", "Ni", "Ni", "Ni", "Ni", "Ni", "Ni", "Ni", "Ni", "Ni", "Ni", "Ni", "Ni", "Ni", "Ni", "Ni", "Ni", "Ni", "Ni", "Ni", "Ni", "Ni", "Ni", "Ni", "Ni", "Ni", "Ni", "Ni", "Ni", "Ni", "Ni", "Ni", "Ni", "Ni", "Ni", "Ni", "Ni", "Ni", "Ni", "Ni", "Ni", "Ni", "Ni", "Ni", "Ni", "Ni", "Ni", "Ni", "Ni", "Ni", "Ni", "Ni", "Ni", "Ni", "Ni", "Ni", "Ni", "Ni", "Ni", "Ni", "Ni", "Ni", "Ni", "Ni", "Ni", "Ni", "Ni", "Ni", "Ni", "Ni", "Ni", "Ni", "Ni", "Ni", "Ni", "Ni", "Ni", "Ni", "Ni", "Ni", "Ni", "Ni", "Ni", "Ni", "Ni", "Ni", "Ni", "Ni", "Ni", "Ni"], "positions_A": [[-9.031, 1.299, 25.935], [-9.084, 3.639, 24.709], [-9.019, 3.584, 22.138], [-7.2, 2.652, 20.104], [-9.261, 0.942, 18.84], [-11.086, 4.787, 25.971], [-11.062, 7.106, 24.731], [-11.124, 6.978, 22.178], [-8.974, 5.949, 20.742], [-10.666, 4.712, 18.854], [-7.008, 4.758, 25.882], [-7.042, 7.114, 24.743], [-6.889, 7.049, 22.189], [-4.767, 5.878, 20.462], [-6.893, 5.19, 18.794], [-9.055, 8.287, 25.939], [-9.064, 10.587, 24.663], [-9.049, 10.7, 22.119], [-7.078, 9.389, 20.698], [-9.026, 8.216, 19.216], [-3.05, 4.756, 25.885], [-3.003, 7.114, 24.739], [-2.917, 7.101, 22.162], [-0.922, 5.825, 20.72], [-2.754, 4.544, 18.825], [-5.022, 8.27, 25.966], [-5.03, 10.59, 24.716], [-4.995, 10.505, 22.142], [-2.965, 9.408, 20.517], [-5.1, 8.553, 18.871], [-7.058, 11.798, 25.85], [-7.044, 14.098, 24.529], [-7.054, 13.994, 21.988], [-5.08, 12.683, 20.343], [-7.29, 11.588, 18.814], [-7.544, -4.589, 16.962], [-5.215, -3.848, 16.962], [-7.0, -2.205, 16.979], [-8.785, -0.543, 16.954], [-4.655, -1.484, 16.962], [-6.454, 0.163, 16.969], [-8.244, 1.847, 16.964], [-2.33, -0.731, 16.972], [-4.081, 0.913, 16.913], [-5.924, 2.566, 16.978], [-7.759, 4.18, 16.935], [0.007, -0.009, 16.958], [-1.824, 1.665, 16.953], [-3.613, 3.311, 16.968], [-5.406, 4.942, 16.961], [-1.271, 4.056, 16.979], [-3.094, 5.732, 16.923], [-4.877, 7.315, 16.947], [-2.556, 8.078, 16.95], [-0.424, 1.346, 14.96], [-6.148, -4.896, 14.96], [-7.95, -3.243, 14.96], [-1.696, 5.385, 14.96], [-5.618, -2.509, 14.96], [-7.42, -0.857, 14.96], [-9.222, 0.796, 14.96], [-3.286, -1.775, 14.96], [-5.088, -0.122, 14.96], [-6.89, 1.53, 14.96], [-8.692, 3.182, 14.96], [-2.968, 9.424, 14.96], [-2.756, 0.612, 14.96], [-4.558, 2.264, 14.96], [-6.36, 3.917, 14.96], [-2.226, 2.999, 14.96], [-4.028, 4.651, 14.96], [-5.83, 6.303, 14.96], [-3.498, 7.038, 14.96], [-1.378, 0.306, 12.962], [-7.102, -5.936, 12.962], [-0.848, 2.693, 12.962], [-2.65, 4.345, 12.962], [-6.572, -3.549, 12.962], [-8.374, -1.897, 12.962], [-2.12, 6.732, 12.962], [-4.24, -2.815, 12.962], [-6.042, -1.163, 12.962], [-7.844, 0.49, 12.962], [-9.646, 2.142, 12.962], [-3.922, 8.384, 12.962], [-3.71, -0.428, 12.962], [-5.512, 1.224, 12.962], [-7.314, 2.876, 12.962], [-3.18, 1.958, 12.962], [-4.982, 3.611, 12.962], [-6.784, 5.263, 12.962], [-4.452, 5.997, 12.962], [-2.332, -0.734, 10.962], [0.0, 0.0, 10.962], [-1.802, 1.652, 10.962], [-3.604, 3.305, 10.962], [-7.526, -4.59, 10.962], [-1.272, 4.039, 10.962], [-3.074, 5.691, 10.962], [-5.194, -3.855, 10.962], [-6.996, -2.203, 10.962], [-8.798, -0.551, 10.962], [-2.544, 8.078, 10.962], [-4.876, 7.344, 10.962], [-4.664, -1.469, 10.962], [-6.466, 0.184, 10.962], [-8.268, 1.836, 10.962], [-4.134, 0.918, 10.962], [-5.936, 2.57, 10.962], [-7.738, 4.223, 10.962], [-5.406, 4.957, 10.962], [-3.286, -1.775, 8.974], [-2.968, 9.424, 8.974], [-2.756, 0.612, 8.974], [-4.558, 2.264, 8.974], [-0.424, 1.346, 8.974], [-2.226, 2.999, 8.974], [-4.028, 4.651, 8.974], [-6.148, -4.896, 8.974], [-7.95, -3.243, 8.974], [-1.696, 5.385, 8.974], [-3.498, 7.038, 8.974], [-5.83, 6.303, 8.974], [-5.618, -2.509, 8.974], [-7.42, -0.857, 8.974], [-9.222, 0.796, 8.974], [-5.088, -0.122, 8.974], [-6.89, 1.53, 8.974], [-8.692, 3.182, 8.974], [-6.36, 3.917, 8.974], [-4.24, -2.815, 7.0], [-3.922, 8.384, 7.0], [-3.71, -0.428, 7.0], [-5.512, 1.224, 7.0], [-1.378, 0.306, 7.0], [-3.18, 1.958, 7.0], [-4.982, 3.611, 7.0], [-7.102, -5.936, 7.0], [-0.848, 2.693, 7.0], [-2.65, 4.345, 7.0], [-4.452, 5.997, 7.0], [-6.784, 5.263, 7.0], [-6.572, -3.549, 7.0], [-8.374, -1.897, 7.0], [-2.12, 6.732, 7.0], [-6.042, -1.163, 7.0], [-7.844, 0.49, 7.0], [-9.646, 2.142, 7.0], [-7.314, 2.876, 7.0]]}, "structure_after_dft": {"cell_A": [[-2.014, 10.465, 0.0], [-8.056, -6.976, 0.0], [0.0, 0.0, 32.971]], "symbols": ["Se", "In", "Se", "In", "Se", "Se", "In", "Se", "In", "Se", "Se", "In", "Se", "In", "Se", "Se", "In", "Se", "In", "Se", "Se", "In", "Se", "In", "Se", "Se", "In", "Se", "In", "Se", "Se", "In", "Se", "In", "Se", "Ni", "Ni", "Ni", "Ni", "Ni", "Ni", "Ni", "Ni", "Ni", "Ni", "Ni", "Ni", "Ni", "Ni", "Ni", "Ni", "Ni", "Ni", "Ni", "Ni", "Ni", "Ni", "Ni", "Ni", "Ni", "Ni", "Ni", "Ni", "Ni", "Ni", "Ni", "Ni", "Ni", "Ni", "Ni", "Ni", "Ni", "Ni", "Ni", "Ni", "Ni", "Ni", "Ni", "Ni", "Ni", "Ni", "Ni", "Ni", "Ni", "Ni", "Ni", "Ni", "Ni", "Ni", "Ni", "Ni", "Ni", "Ni", "Ni", "Ni", "Ni", "Ni", "Ni", "Ni", "Ni", "Ni", "Ni", "Ni", "Ni", "Ni", "Ni", "Ni", "Ni", "Ni", "Ni", "Ni", "Ni", "Ni", "Ni", "Ni", "Ni", "Ni", "Ni", "Ni", "Ni", "Ni", "Ni", "Ni", "Ni", "Ni", "Ni", "Ni", "Ni", "Ni", "Ni", "Ni", "Ni", "Ni", "Ni", "Ni", "Ni", "Ni", "Ni", "Ni", "Ni", "Ni", "Ni", "Ni", "Ni", "Ni", "Ni", "Ni", "Ni", "Ni"], "positions_A": [[-9.023, 1.297, 26.016], [-9.081, 3.636, 24.801], [-9.071, 3.634, 22.243], [-7.133, 2.579, 20.481], [-9.204, 1.042, 18.905], [-11.094, 4.806, 26.039], [-11.057, 7.104, 24.755], [-11.09, 7.007, 22.209], [-8.962, 5.965, 20.73], [-10.72, 4.718, 18.913], [-7.003, 4.783, 25.935], [-7.04, 7.122, 24.749], [-6.905, 7.084, 22.205], [-4.802, 5.96, 20.495], [-6.925, 5.04, 18.88], [-9.051, 8.283, 25.983], [-9.065, 10.595, 24.724], [-9.067, 10.676, 22.178], [-7.064, 9.444, 20.712], [-9.017, 8.247, 19.226], [-3.034, 4.753, 25.935], [-3.0, 7.122, 24.795], [-2.919, 7.116, 22.239], [-0.961, 5.852, 20.712], [-2.796, 4.578, 18.89], [-5.035, 8.251, 26.029], [-5.026, 10.58, 24.792], [-4.997, 10.51, 22.237], [-2.973, 9.414, 20.585], [-5.092, 8.541, 18.913], [-7.064, 11.794, 25.921], [-7.043, 14.091, 24.612], [-7.006, 14.056, 22.085], [-5.036, 12.717, 20.471], [-7.267, 11.677, 18.881], [-7.553, -4.587, 16.959], [-5.209, -3.87, 16.991], [-6.996, -2.204, 16.969], [-8.783, -0.528, 16.96], [-4.654, -1.493, 16.958], [-6.447, 0.174, 16.983], [-8.26, 1.85, 16.93], [-2.337, -0.735, 16.965], [-4.102, 0.918, 16.916], [-5.921, 2.565, 16.946], [-7.754, 4.196, 16.91], [0.002, 0.006, 16.962], [-1.818, 1.652, 16.94], [-3.606, 3.32, 16.954], [-5.417, 4.947, 16.953], [-1.276, 4.059, 16.987], [-3.089, 5.718, 16.917], [-4.867, 7.33, 16.937], [-2.542, 8.074, 16.963], [-0.424, 1.346, 14.955], [-6.148, -4.896, 14.955], [-7.95, -3.243, 14.955], [-1.696, 5.385, 14.955], [-5.618, -2.509, 14.955], [-7.42, -0.857, 14.955], [-9.222, 0.796, 14.955], [-3.286, -1.775, 14.955], [-5.088, -0.122, 14.955], [-6.89, 1.53, 14.955], [-8.692, 3.182, 14.955], [-2.968, 9.424, 14.955], [-2.756, 0.612, 14.955], [-4.558, 2.264, 14.955], [-6.36, 3.917, 14.955], [-2.226, 2.999, 14.955], [-4.028, 4.651, 14.955], [-5.83, 6.303, 14.955], [-3.498, 7.038, 14.955], [-1.378, 0.306, 12.952], [-7.102, -5.936, 12.952], [-0.848, 2.693, 12.952], [-2.65, 4.345, 12.952], [-6.572, -3.549, 12.952], [-8.374, -1.897, 12.952], [-2.12, 6.732, 12.952], [-4.24, -2.815, 12.952], [-6.042, -1.163, 12.952], [-7.844, 0.49, 12.952], [-9.646, 2.142, 12.952], [-3.922, 8.384, 12.952], [-3.71, -0.428, 12.952], [-5.512, 1.224, 12.952], [-7.314, 2.876, 12.952], [-3.18, 1.958, 12.952], [-4.982, 3.611, 12.952], [-6.784, 5.263, 12.952], [-4.452, 5.997, 12.952], [-2.332, -0.734, 10.945], [0.0, 0.0, 10.945], [-1.802, 1.652, 10.945], [-3.604, 3.305, 10.945], [-7.526, -4.59, 10.945], [-1.272, 4.039, 10.945], [-3.074, 5.691, 10.945], [-5.194, -3.855, 10.945], [-6.996, -2.203, 10.945], [-8.798, -0.551, 10.945], [-2.544, 8.078, 10.945], [-4.876, 7.344, 10.945], [-4.664, -1.469, 10.945], [-6.466, 0.184, 10.945], [-8.268, 1.836, 10.945], [-4.134, 0.918, 10.945], [-5.936, 2.57, 10.945], [-7.738, 4.223, 10.945], [-5.406, 4.957, 10.945], [-3.286, -1.775, 8.942], [-2.968, 9.424, 8.942], [-2.756, 0.612, 8.942], [-4.558, 2.264, 8.942], [-0.424, 1.346, 8.942], [-2.226, 2.999, 8.942], [-4.028, 4.651, 8.942], [-6.148, -4.896, 8.942], [-7.95, -3.243, 8.942], [-1.696, 5.385, 8.942], [-3.498, 7.038, 8.942], [-5.83, 6.303, 8.942], [-5.618, -2.509, 8.942], [-7.42, -0.857, 8.942], [-9.222, 0.796, 8.942], [-5.088, -0.122, 8.942], [-6.89, 1.53, 8.942], [-8.692, 3.182, 8.942], [-6.36, 3.917, 8.942], [-4.24, -2.815, 6.958], [-3.922, 8.384, 6.958], [-3.71, -0.428, 6.958], [-5.512, 1.224, 6.958], [-1.378, 0.306, 6.958], [-3.18, 1.958, 6.958], [-4.982, 3.611, 6.958], [-7.102, -5.936, 6.958], [-0.848, 2.693, 6.958], [-2.65, 4.345, 6.958], [-4.452, 5.997, 6.958], [-6.784, 5.263, 6.958], [-6.572, -3.549, 6.958], [-8.374, -1.897, 6.958], [-2.12, 6.732, 6.958], [-6.042, -1.163, 6.958], [-7.844, 0.49, 6.958], [-9.646, 2.142, 6.958], [-7.314, 2.876, 6.958]]}}], "notes_on_the_results": {"notes": ["the sheet is polar, so its ionisation energy and affinity are those of the side that faces the contact; on the free sheet's far side the vacuum level differs from that side's by −1.36 eV, in r²SCAN", "in the slab's own method the sheet's conduction edge lies at −0.42 eV from the Fermi level, so with 0.1 eV of smearing electrons enter that band and hold the Fermi level there; the electron barrier uses HSE06's edge with its spin–orbit shift, which lies at +0.13 eV from that one", "a bond in the sheet has changed by over 10%, so the barriers only say where the free sheet's edges would lie"]}, "run_times": ["starting structure from the learned potential PET-MAD, 2 runs (130 to 149 atoms): 121 to 236 s each on 16 vCPUs (AMD EPYC).", "r²SCAN+rVV10 relaxation in our DFT code, 2 runs (130 to 149 atoms): 3,718 to 5,719 s each on 60 vCPUs (AMD EPYC).", "r²SCAN+rVV10 single point in our DFT code, 2 runs (130 to 149 atoms): 2,420 to 3,547 s each on 60 vCPUs (AMD EPYC).", "r²SCAN+rVV10 single points on the whole and its two parts in our DFT code, 2 runs (130 to 149 atoms): 2,040 to 2,810 s each on 60 vCPUs (AMD EPYC)."]}